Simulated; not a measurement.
{"formula": "SrCrSn(PO4)3", "space_group": "R-3", "property": "Bader charges", "method": {"name": "r²SCAN+U (U = 1 eV on Cr), with Bader's analysis of the density", "program": "our DFT code", "known_error": "In our tests on over 100 crystals, our DFT code's and VASP's mean charges of an element differed by 0.01 e in the median, and by about 0.3 e at most, in perchlorates, where our DFT code's match a calculation with all the electrons."}, "notes": ["A Bader charge is not an oxidation state: in a salt it's usually smaller, and in an alloy it also counts how the atoms share the space.", "Our own script averages the atoms' charges, and gives any maximum of the density on a bond between two like atoms of a non-metal or metalloid to those atoms.", "The values leave out spin–orbit coupling.", "The remaining notes are on the crystal's structure and ground state.", "In our tests on oxides, the gap in r²SCAN with a U missed measured ones by 0.5 eV on average, and was about as often too wide as too narrow.", "r²SCAN+U can choose the wrong magnetic order, or give one to a crystal that really has none."], "structure": {"cell": {"a": 8.344, "c": 22.941}, "sites": [["Sr", "3a", 0, 0, 0], ["Sr", "3b", 0, 0, 0.5], ["Cr", "6c", 0, 0, 0.1511], ["Sn", "6c", 0, 0, 0.352], ["P", "18f", 0.004, 0.2916, 0.7522], ["O", "18f", 0.0174, 0.2145, 0.6924], ["O", "18f", 0.0273, 0.8308, 0.5881], ["O", "18f", 0.0703, 0.8489, 0.1986], ["O", "18f", 0.0706, 0.8629, 0.9049]], "relaxed_in": "r²SCAN+U (U = 1 eV on Cr)", "starting_structure": "a calculated one from the Open Quantum Materials Database"}, "values": {"mean_charges_e": {"Sr": 1.73, "Cr": 2.02, "Sn": 2.76, "P": 3.9, "O": -1.52}, "mean_basin_volumes_Å3": {"Sr": 18.6, "Cr": 7.7, "Sn": 9.5, "P": 2.8, "O": 15.5}}, "ground_state": {"method": "r²SCAN+U", "program": "our DFT code", "energy_above_hull_meV_per_atom": 3, "magnetic_order": "antiferromagnetic"}, "run_times": {"this_property": ["Our DFT code, r²SCAN+U single point with Bader charges (36 atoms, 98 k-points, spin-polarised): 76 s on 16 vCPUs (AMD EPYC)."]}}